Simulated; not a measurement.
{"formula": "K2LaPaTe4", "space_group": "P2/m", "property": "electric field gradients and quadrupole couplings", "method": {"name": "r²SCAN+rVV10", "program": "dft", "known_error": "In our tests on 74 crystals, none a known magnet or with a U, 83 quadrupole couplings lay typically 10% from the measured ones, but small ones can be far off, and in four salts with nearly degenerate d orbitals Fe's Mössbauer splittings were mostly 1.6 to 3 times too large."}, "notes": ["The gradients are for atoms at rest. Vzz is the tensor's principal value of largest size. A coupling is the size of eQVzz/h, for the isotope's tabulated quadrupole moment Q (Stone, IAEA, INDC(NDS)-0833, 2021). A site's number counts its element's sites in the structure's order.", "Spin–orbit coupling is left out, which can move the gradients at and beside Pa and Te. In our tests it moved some heavy elements' by next to nothing, and Bi's in Bi₂Se₃ by over half.", "The gradients are those of the magnetic state, whose order, uneven filling of the orbitals or slight distortion can give a site a gradient or an asymmetry that the structure's symmetry forbids. Where it makes a site's atoms differ, the largest is given. An NQR line leaves out the hyperfine field of that order, which would split it.", "The remaining notes are on the crystal's structure and ground state.", "Few compounds of Pa have been made, so a missing competing phase is likelier than usual.", "A partly filled 5f shell has several states in r²SCAN, and a calculation can end in one that is up to 0.1 eV per atom above the lowest, with another gap and another ranking of the magnetic orders. In our tests, r²SCAN's volumes for metals with moments on uranium, plutonium or americium ran from 6% too small to 15% too large.", "The ground state's moments on protactinium are the spins alone, without the orbital moments that spin–orbit coupling brings. The real moments on protactinium, and their order, may be quite different, and in many such metals they vanish.", "DFT can miss strong correlation in the 5f bands of protactinium, so the real states at the Fermi level may be quite different.", "r²SCAN+rVV10 can give a metal moments that are too large, or that the real one lacks, and can choose the wrong order."], "caution": "The crystal's structure or ground state is in some doubt; see the notes after the results.", "structure": {"cell": {"a": 8.01, "b": 4.542, "c": 8.557, "beta": 107.6}, "sites": [["K", "1a", 0, 0, 0], ["K", "1e", 0.5, 0.5, 0], ["La", "1f", 0, 0.5, 0.5], ["Pa", "1g", 0.5, 0, 0.5], ["Te", "2m", 0.2475, 0, 0.7214], ["Te", "2n", 0.2651, 0.5, 0.2805]], "relaxed_in": "r²SCAN+rVV10", "starting_structure": "a calculated one from the Alexandria database"}, "values": {"sites": {"K1": {"Vzz_1e21_V_per_m2": -0.69, "asymmetry": 0.06, "isotope": "39K", "quadrupole_coupling_size_MHz": 1.0, "highest_NQR_line_MHz": 0.501}, "K2": {"Vzz_1e21_V_per_m2": -0.73, "asymmetry": 0.05, "isotope": "39K", "quadrupole_coupling_size_MHz": 1.07, "highest_NQR_line_MHz": 0.535}, "La": {"Vzz_1e21_V_per_m2": 1.46, "asymmetry": 0.76, "Vzz_axis": "along c", "isotope": "139La", "quadrupole_coupling_size_MHz": 7.29, "highest_NQR_line_MHz": 1.47}, "Pa": {"Vzz_1e21_V_per_m2": null}, "Te1": {"Vzz_1e21_V_per_m2": -1.82, "asymmetry": 0.74}, "Te2": {"Vzz_1e21_V_per_m2": 1.63, "asymmetry": 0.4}}}, "ground_state": {"method": "r²SCAN+rVV10", "program": "dft", "energy_above_hull_meV_per_atom": 23, "magnetic_order": "antiferromagnetic", "kind_of_order_is_decided_in_this_method": false}, "notes_on_the_results": {"notes": ["In 10²¹ V/m², Vzz comes out as +5.62 (asymmetry 0.03) at Pa. That isn't given as a value, since the f shell may be partly filled, and this calculation can't be relied on for which of its orbitals are filled.", "At K1, K2, Te1 and Te2, a coarser mesh of k-points may change the gradient by up to a quarter, or by 0.04 × 10²¹ V/m² where it is small.", "The remaining notes are on the crystal's structure and ground state.", "The magnetic order is undecided, since the lowest states are too close to rank with confidence.", "Spin–orbit coupling takes the ground state's density of states at the Fermi level from 0.28 to 0.33 per eV per atom."]}, "run_times": {"this_property": ["r²SCAN+rVV10 single point with electric field gradients (16 atoms, 324 k-points, spin-polarised): 81 s on 32 vCPUs (AMD EPYC).", "r²SCAN+rVV10 single point with electric field gradients (16 atoms, 168 k-points, spin-polarised): 66 s on 16 vCPUs (AMD EPYC).", "Together these used 61 vCPU-minutes."]}}